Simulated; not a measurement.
{"formula": "GdCu3Mn4O12", "space_group": "Im-3", "property": "magnetic ground state among collinear orders", "method": {"name": "r²SCAN+U (U = 1.7 eV on Mn)", "program": "dft", "known_error": "On oxides and halides with a U in our tests, it told rightly whether a magnet has a net moment or is an antiferromagnet in 158 of 184, missed measured ordered moments by 0.3 μB on average, and gave an order to 10 of 11 that really have none. Its competing phases and elements may have used any of our builds. Put on one zero, their energies agreed within 0.13 meV per atom in nine of ten, but about one magnetic run in fifty ended in another state."}, "notes": ["The moments are spins alone, and a site's is that within a sphere whose radius is about 0.4 of its atom's shortest bond.", "The polarisation is averaged over about 0.1 eV.", "r²SCAN binds monovalent Cu in oxides too weakly against divalent Cu and the metal, by about 0.1 eV for each Cu atom in our test against measurement. So it makes Cu₂O unstable against CuO and Cu, though the real one is stable."], "caution": "Some of these results are doubtful; see the notes after them.", "structure": {"cell": {"a": 7.271}, "sites": [["Gd", "2a", 0, 0, 0], ["Cu", "6b", 0, 0.5, 0.5], ["Mn", "8c", 0.25, 0.25, 0.25], ["O", "24g", 0, 0.1781, 0.2991]], "relaxed_in": "r²SCAN+U (U = 1.7 eV on Mn)", "starting_structure": "a calculated one from the Materials Project"}, "values": {"magnetic_order": "ferrimagnetic", "kind_of_order_is_decided_in_this_method": false, "net_moment_μB_per_formula_unit": 3.0, "magnetisation_T": 0.18, "site_moments_μB": {"Gd": -6.91, "Cu": -0.64, "Mn": 2.88, "O": -0.1}, "spin_polarisation_at_fermi_level_percent": 100, "whole_band_gap_of_the_insulating_spin_eV": 2.05, "list_of_orders": [{"order": "the ground state's order (spins opposed in none of the Mn–Mn pairs at 3.64 Å and all of the Gd–Mn pairs at 3.15 Å)", "energy_meV_per_magnetic_atom": -2.6}, {"order": "parallel spins on Gd and Mn with Cu opposed", "energy_meV_per_magnetic_atom": 0}, {"order": "parallel spins on Gd and Mn with Cu opposed and other moments on Cu", "energy_meV_per_magnetic_atom": 16.4}, {"order": "spins opposed in all of the Mn–Mn pairs at 3.64 Å and half of the Gd–Mn pairs at 3.15 Å", "energy_meV_per_magnetic_atom": 89}]}, "ground_state": {"method": "r²SCAN+U", "program": "dft", "energy_above_hull_meV_per_atom": 6}, "notes_on_the_results": {"notes": ["By their coarse meshes of k-points, the list's energies can be several meV off.", "The magnetic order is undecided, since the lowest states are too close to rank with confidence. One of them has a net moment of 17.0 μB per formula unit, and the values are for another. Cu and Mn spins are opposed in all of the Cu–Mn pairs at 3.15 Å and in none of the Cu–Cu pairs at 3.64 Å. The pairs of Cu and Mn spins that O bridges at over 140° are Mn–O–Mn at 3.64 Å (142°), all parallel.", "This is the lowest state found from 26 collinear starts. The list's distances and energies, per Gd or Cu or Mn atom, are from rougher runs with fewer k-points, on the structure relaxed from parallel spins. With the full k-points, and relaxed only where that promised a gain, this state lies 2.6 meV per Gd or Cu or Mn atom below the state whose large Gd and Mn spins are parallel. Relaxing this order promised next to no gain, so its structure is the one to which the parallel start relaxed. The list leaves out further states, from +13.7 up.", "The electrons with a U may settle in several states, and this is the lowest that a search found in this cell.", "It is a half-metal, with its gap in the minority spin.", "The crystal comes out as a metal with its U, which suits insulators: a U favours moments, and an order of charges or orbitals that would open a gap can be missed."]}}